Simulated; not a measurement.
{"formula": "BaSb2O6", "space_group": "P-31m", "property": "point defect", "of": {"defect": "O vacancy"}, "method": {"name": "r²SCAN supercell at one k-point, searched from several starting structures in PBEsol, corrected for its size, and set against HSE06's band edges", "program": "VASP 6.6.1, with our DFT code for the band edges and the permittivity, and pydefect 0.10.1 for the correction", "known_error": "Seven anion vacancies' levels were 0.6 eV from measured ones on average; formation energies were 0.5 eV off for Schottky and Frenkel pairs, nearly all in halides, and a like calculation of neutral oxygen vacancies was 0.8 eV off."}, "notes": ["Charges from +2 to −2 were calculated, in a supercell of 72 atoms whose images lie 10.6 Å apart. There, at one mean-value k-point, away from Γ, VASP relaxed eleven defect structures with PBEsol, and then, with r²SCAN, the best at each charge that the defect held. A relaxation stops, often at its first step in the second functional, once it is predicted to gain under 4 meV more in the first or 8 meV in the second, and that gain is counted. One that runs out of steps may have up to 50 meV left. The size correction (after Kumagai and Oba) uses a static permittivity of 7.7 to 10.1 by axis.", "The remaining notes are on the crystal's structure and ground state.", "The gap in r²SCAN is typically 20 to 30% too narrow, by our tests."], "caution": "Some of these results are doubtful; see the notes after them.", "structure": {"cell": {"a": 5.323, "c": 5.808}, "sites": [["Ba", "1a", 0, 0, 0], ["Sb", "2d", "1/3", "2/3", 0.5], ["O", "6k", 0.3851, 0, 0.6928]], "relaxed_in": "r²SCAN", "starting_structure": "a measured one from the Crystallography Open Database"}, "values": {"host_band_gap_eV": 4.83, "stable_charges": [2, 1, 0, -1, -2], "transition_levels": [{"charges": "+2/+1", "above_valence_band_eV": 2.55, "below_conduction_band_eV": 2.27}, {"charges": "+1/0", "above_valence_band_eV": 2.67, "below_conduction_band_eV": 2.16}, {"charges": "0/-1", "above_valence_band_eV": 4.45, "below_conduction_band_eV": 0.38}, {"charges": "-1/-2", "above_valence_band_eV": 4.68, "below_conduction_band_eV": 0.14}], "formation_energy_with_fermi_level_at_valence_band_top_eV": {"+2": -3.64, "+1": -1.08, "0": 1.58, "-1": 6.03, "-2": 10.72}, "formation_energy_with_fermi_level_in_mid_gap_eV": 1.19, "growth_for_these_energies": {"favours_the_defect": "most", "chemical_potentials_from_elements_at_0_K_eV": {"O": -2.39}, "in_equilibrium_with": ["solid BaSb₂O₄ (structure by analogy)"]}, "opposite_growth": {"chemical_potentials_from_elements_at_0_K_eV": {"O": -1.1}, "in_equilibrium_with": ["O₂ gas at 1000 K and 1 bar"], "adds_to_formation_energy_eV": 1.29}, "unpaired_electrons": {"+2": 0, "+1": 1, "0": 0, "-1": 1, "-2": 0}, "capture_of_a_carrier": {"charge_before": 1, "captures": "hole", "zero_phonon_line_eV": 2.55, "relaxation_energy_eV": 1.53, "mean_phonon_energy_meV": 41, "huang_rhys_factor": 36.9, "classical_barrier_to_nonradiative_capture_eV": 0.17, "emission_peak_if_radiative_eV": 1.03, "emission_width_at_300_K_eV": 0.73}}, "ground_state": {"method": "r²SCAN", "program": "our DFT code", "energy_above_hull_meV_per_atom": 0, "magnetic_order": "none"}, "notes_on_the_results": {"notes": ["Aligned by the mean electrostatic potential, HSE06's valence-band top lies 0.80 eV below r²SCAN's, and its conduction-band bottom 0.31 eV above r²SCAN's, whose gap is 3.72 eV with the supercell's settings. These values leave out spin–orbit coupling, which hardly changes the ground state's gap. Unless it is said below, a deep level stays put while those edges move, so its depth changes by that edge's shift.", "At a charge of +2, its 2 nearest Sb (at first 2.00 Å away) move about 0.3 Å outwards. At a charge of +1, with one unpaired electron and 32% of the atoms' spin on one O, its 2 nearest Sb (at first 2.00 Å away) move about 0.1 Å outwards. At a charge of 0, its 2 nearest Sb (at first 2.00 Å away) move about 0.05 Å inwards. At a charge of −1, with one unpaired electron and 72% of the atoms' spin on two Sb and three O, its 2 nearest Sb (at first 2.00 Å away) move about 0.1 Å inwards. At a charge of −2, its 2 nearest Sb (at first 2.00 Å away) move about 0.1 Å inwards.", "At a charge of +1 the defect can capture a hole from the valence-band top, which frees 2.55 eV. The atoms then move, by 4.5 amu^½ Å in mass-weighted distance, and give 1.53 eV to phonons, so the emission peaks at 1.03 eV. Of that relaxation, 0.32 eV is the correction for the cell's size, mostly for the ions' polarisation beyond it. The motion and its forces are only those within the cell. By the forces that set off that motion, the phonons' mean energy is 41 meV, and so the Huang–Rhys factor is 37. That makes the band 0.59 eV wide at half its height in the cold, and 0.73 eV at 300 K. The two states' parabolas cross 0.17 eV up, which is the classical barrier to capture without light. Any error in HSE06's gap passes into these energies. Stiff modes rule the phonons' mean energy, so the Huang–Rhys factor is a lower bound. The hole is taken from its band's edge, though by this method it first traps itself in this crystal, by 1.00 eV, which would lower the zero-phonon line by as much. In our tests in GaN, this method's emission peaks were 0.15 to 0.9 eV too low.", "That near the conduction-band bottom, and at so high a charge, (−1/−2) may not lie in the gap at all, given the error of the correction for the cell's size.", "O₂ is taken as no richer than at 1000 K and 1 bar, and all else is at 0 K. With the Fermi level less than 1.82 eV above the valence-band top its energy is below zero, so it would form until it had pushed the Fermi level back.", "The level (−1/−2) lies inside r²SCAN's own conduction band, and would leave the gap if it moved with that edge to HSE06's. The charges +1 and −1 are stable by 0.12 eV at most, which is within this method's error, so they may not all be stable. HSE06 often makes so wide a gap too narrow, by a few tenths of an eV or, in the widest, by over 2 eV, so levels may lie further from one edge or both than is given, and one just inside the true gap may be missed. The edges' error also passes into the formation energies of charged states, and of those with a shallow or localised carrier.", "The remaining notes are on the crystal's structure and ground state.", "Learned potentials relaxed some other structures of this formula and put them higher, and DFT didn't calculate them, so one may still be lower."]}, "run_times": {"this_property": ["Our DFT code, r²SCAN single point (9 atoms, 81 k-points): 6 s on 4 vCPUs (AMD EPYC).", "Our DFT code, HSE06 single point with band energies (9 atoms, 4×4×4 k-mesh, bands at 2 k-points): 26 s on 16 vCPUs (AMD EPYC).", "Our DFT code, r²SCAN single point with band energies (9 atoms, 180 k-points, bands at 4 k-points): 10 s on 4 vCPUs (AMD EPYC).", "Our DFT code, r²SCAN DFPT Γ-point phonons, permittivity and Born charges with their ground state (9 atoms, 81 k-points, further k-points of its own for the field's response): 18 s on 16 vCPUs (AMD EPYC).", "pydefect, finite-size charge corrections, 15 runs: 2 s each on 4 vCPUs (Intel Xeon), summing to 30 s.", "Its runs, timed or not, include those on the perfect crystal, and any on an element, but not those behind its hull of competing phases."]}}